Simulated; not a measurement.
{"property": "energy of a planar fault", "host": "InN", "host_structure": "wurtzite", "fault": "I2 stacking fault on (0 0 0 1)", "condition": "+2% of biaxial strain", "series": ["The I2 stacking fault on (0 0 0 1) in wurtzite InN, by biaxial strain"], "definition": "The energy is the excess over the perfect crystal, for each unit of the fault's area. The strain lies in the fault's plane, and the crystal is free along the normal.", "method": "r²SCAN, with plane waves and PAW, in a periodic cell of 36 atoms with no vacuum, and one fault in its 51 Å. The stacking defines the structure, so none was searched for. The atoms and the cell relaxed along the normal, keeping the threefold symmetry. The plane waves faded out smoothly about a cutoff of 510 eV, with Gaussian smearing of 0.01 eV, and energies are taken to zero width. It was relaxed on 8×8×1 (generalised) k-points, and its energy is on 13×13×1 (generalised). The DFT code's search for lower electronic states ran on each final structure, and included magnetic ones. HSE06, PBEsol and LDA repeated it as single points on r²SCAN's structures, at 480, 480 and 480 eV. The structures were scaled by 0.998 for PBEsol and 0.988 for LDA, which brings the pure host to that functional's own volume. HSE06 took the coarser mesh, and its energies add r²SCAN's change from that to the finer one. TASK gave band edges alone. There is no spin–orbit coupling, and no vibration or temperature. Neighbours are listed out to 2.64 Å, or to 1.22 times the nearest one's distance if that is more.", "known_errors": "Against measured intrinsic, I2 and single Shockley faults in 20 semiconductors, the median error was 10% (6 mJ/m²) in r²SCAN, 11% in HSE06, 18% in PBEsol and 29% in LDA. r²SCAN missed by a factor of 1.7 to 4.6 in ZnO, where it was low, and in GaN, InN, BeO, ZnS and ZnSe, where it was high. Other stackings' energies weren't checked. Cells half as long again moved 14 faults' energies by 1.2 mJ/m² (0.5%) on average, and at most by 9 (2.5%). The effect of strain or of carriers hasn't been checked against measurements.", "fault_energy_mJ_per_m2": {"r2SCAN": 111, "HSE06": 133, "PBEsol": 92.5, "LDA": 92.7}, "agreement": "The methods agree on the sign. They span 40.5, or 38% of their mean size.", "band_edges": {"about": "These are one-electron levels of the repeated cell, with no exciton. Each shift is from the perfect crystal's edge, aligned by the atoms' potentials midway between faults, and a narrowing over the gap means that the bands overlap. r²SCAN looked for the edges at the crystal's valleys and along lines of the plane's zone, and the other functionals took its best k-points, which are in the cell's first two reciprocal vectors. A share is a level's within 7 Å of a fault's middle, where 28% of the atoms lie. A level that the fault binds weakly or repels depends on the faults' spacing, and on the field that their steps of potential leave between them. A shift away from the gap comes from the repetition, and a lone fault has none. Against 12 measured falls of an exciton's energy at stacking faults, HSE06's narrowing had a median error of 23% (0.03 eV). It was within 15% for six of seven faults in 4H-SiC and 78% too large for the (4,1) fault, and 31 to 52% too small in GaN, ZnO and GaAs. Other boundaries' levels weren't checked. Cells half as long again moved five narrowings by 0.02 eV (14%) on average, and more than doubled 3C-SiC's, which is polar.", "HSE06": {"perfect_gap_eV": 0.573, "narrowing_eV": 0.064, "last_filled_level": {"shift_eV": 0.022, "share_near_a_fault": 0.32, "k_in_the_plane": [0.025, 0.0]}, "first_empty_level": {"shift_eV": -0.042, "share_near_a_fault": 0.33, "k_in_the_plane": [0.0, 0.0]}}, "r2SCAN": {"perfect_gap_eV": 0.116, "narrowing_eV": 0.09, "last_filled_level": {"shift_eV": 0.088, "share_near_a_fault": 0.31, "k_in_the_plane": [0.025, 0.0]}, "first_empty_level": {"shift_eV": -0.002, "share_near_a_fault": 0.29, "k_in_the_plane": [0.0, 0.0]}}, "TASK": {"perfect_gap_eV": 0.5, "narrowing_eV": 0.068, "last_filled_level": {"shift_eV": 0.021, "share_near_a_fault": 0.31, "k_in_the_plane": [0.025, 0.0]}, "first_empty_level": {"shift_eV": -0.047, "share_near_a_fault": 0.33, "k_in_the_plane": [0.0, 0.0]}}, "agreement_on_the_narrowing": "The methods agree on the sign. They span 0.026, or 35% of their mean size."}, "rise_in_an_electron's_potential_energy_across_the_fault_towards_the_cation_face_eV": {"r2SCAN": -0.266, "HSE06": -0.316, "PBEsol": -0.233, "LDA": -0.238}, "at_the_fault_r2SCAN": {"energy_for_each_cell_of_the_plane_meV": 78.8, "area_of_that_cell_ang2": 11.34, "on_the_coarser_mesh_mJ_per_m2": 111, "expansion_along_the_normal_ang": 0.064, "layers_by_cubic_or_hexagonal_stacking": "hhhhhhhhcchhhhhhhh", "nearest_inequivalent_atoms": [{"element": "In", "height_ang": -5.33, "stacking": "hexagonal", "neighbours_ang": "1 N at 2.177, 3 N at 2.184", "bader_charge_e": 1.55}, {"element": "N", "height_ang": -3.16, "stacking": "hexagonal", "neighbours_ang": "1 In at 2.177, 3 In at 2.186", "bader_charge_e": -1.54}, {"element": "In", "height_ang": -2.51, "stacking": "cubic", "neighbours_ang": "4 N at 2.186", "bader_charge_e": 1.54}, {"element": "N", "height_ang": -0.33, "stacking": "cubic", "neighbours_ang": "4 In at 2.188", "bader_charge_e": -1.52}, {"element": "In", "height_ang": 0.32, "stacking": "cubic", "neighbours_ang": "4 N at 2.188", "bader_charge_e": 1.52}, {"element": "N", "height_ang": 2.51, "stacking": "cubic", "neighbours_ang": "4 In at 2.187", "bader_charge_e": -1.53}, {"element": "In", "height_ang": 3.16, "stacking": "hexagonal", "neighbours_ang": "1 N at 2.177, 3 N at 2.187", "bader_charge_e": 1.53}, {"element": "N", "height_ang": 5.33, "stacking": "hexagonal", "neighbours_ang": "1 In at 2.177, 3 In at 2.184", "bader_charge_e": -1.55}]}, "perfect_crystal_r2SCAN": {"space_group": "P6_3mc (186)", "unstrained_cell_to_which_the_indices_refer": {"a_ang": 3.548, "b_ang": 3.548, "c_ang": 5.722, "alpha": 90.0, "beta": 90.0, "gamma": 120.0}, "bulk_modulus_at_fixed_shape_and_sites_GPa": 140, "unstrained_gap_eV": 0.08, "stress_xx_yy_zz_GPa_tension_positive": [4.9, 4.9, 0.0], "atoms": [{"element": "N", "neighbours_ang": "4 In at 2.182", "bader_charge_e": -1.55}, {"element": "In", "neighbours_ang": "4 N at 2.182", "bader_charge_e": 1.55}]}, "structure_r2SCAN": {"space_group": "R3m (160)", "cell_ang": [[3.619, 0.0, 0.0], [1.809, 3.134, 0.0], [-1.809, -1.045, 50.72]], "atoms_ang": ["In 0.000 0.000 -0.031", "N 0.000 0.000 2.148", "In 3.619 2.089 2.785", "N 3.619 2.089 4.963", "In 0.000 0.000 5.600", "N 0.000 0.000 7.778", "In 3.619 2.089 8.415", "N 3.619 2.089 10.593", "In 0.000 0.000 11.230", "N 0.000 0.000 13.408", "In 3.619 2.089 14.046", "N 3.619 2.089 16.224", "In 0.000 0.000 16.862", "N 0.000 0.000 19.039", "In 3.619 2.089 19.677", "N 3.619 2.089 21.854", "In 0.000 0.000 22.497", "N 0.000 0.000 24.683", "In 1.809 1.045 25.335", "N 1.809 1.045 27.521", "In 3.619 2.089 28.168", "N 3.619 2.089 30.345", "In 1.809 1.045 30.983", "N 1.809 1.045 33.161", "In 3.619 2.089 33.798", "N 3.619 2.089 35.976", "In 1.809 1.045 36.614", "N 1.809 1.045 38.792", "In 3.619 2.089 39.429", "N 3.619 2.089 41.607", "In 1.809 1.045 42.244", "N 1.809 1.045 44.422", "In 3.619 2.089 45.059", "N 3.619 2.089 47.237", "In 1.809 1.045 47.874", "N 1.809 1.045 50.053"]}, "run_times": ["r²SCAN relaxation of the perfect crystal, in the DFT code (4 atoms): 14 s on 8 vCPUs (AMD EPYC).", "r²SCAN relaxation of a fault, with single points of it and of the perfect crystal, in the DFT code (36 atoms): 514 s on 16 vCPUs (Intel Xeon 6975P-C).", "HSE06 single points on r²SCAN's structures, in the DFT code (36 atoms): 2,330 s on 16 vCPUs (Intel Xeon).", "PBEsol search for the perfect crystal's volume, in the DFT code (4 atoms): 5 s on 8 vCPUs (AMD EPYC).", "PBEsol single points on r²SCAN's structures, in the DFT code (36 atoms): 164 s on 16 vCPUs (AMD EPYC).", "LDA search for the perfect crystal's volume, in the DFT code (4 atoms): 6 s on 8 vCPUs (AMD EPYC).", "LDA single points on r²SCAN's structures, in the DFT code (36 atoms): 250 s on 16 vCPUs (AMD EPYC 9755).", "TASK single points on r²SCAN's structures, in the DFT code (36 atoms): 1,762 s on 16 vCPUs (Intel Xeon)."]}